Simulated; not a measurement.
{"formula": "Rb5P4", "space_group": "C2/m", "property": "effective masses", "method": {"name": "r²SCAN+rVV10 without spin–orbit coupling or phonons, as the bare bands' conductivity masses, averaged over each edge's carriers at 300 K", "program": "The DFT code and BoltzTraP2 26.3.1", "known_error": "We have no test on magnets, whose masses depend strongly on the functional."}, "notes": ["A carrier's mass is the harmonic mean over directions.", "The distance to the next band is the least at one k-point, among the states within 0.1 eV of the edge.", "The masses are averaged over magnetic domains.", "The moments are held in their order, which a real crystal may have lost at 300 K. Another order, even of nearly the same energy, can halve or double a heavy mass.", "The remaining notes are on the crystal's structure and ground state.", "r²SCAN+rVV10 can choose the wrong magnetic order, or give one to a crystal that really has none."], "caution": "Some of these results are doubtful; see the notes after them.", "values": {"electron_mass_mₑ": 1.8, "electron_masses_by_direction_mₑ": {"at 10° from c": 1.2, "along b": 1.6, "at 10° from the normal to the bc plane": 4.1}, "electron_density_of_states_mass_mₑ": 3.6, "effective_density_of_conduction_states_at_300_K_per_cm3": 1.7e+20, "distance_to_the_next_conduction_band_of_its_spin_eV": 0.87, "hole_mass_mₑ": 1.7, "hole_masses_by_direction_mₑ": {"at 3° from c": 1.1, "along b": 1.3, "at 3° from the normal to the bc plane": 6.6}, "hole_density_of_states_mass_mₑ": 3.3, "effective_density_of_valence_states_at_300_K_per_cm3": 1.5e+20, "distance_to_the_next_valence_band_of_its_spin_eV": 0.55}, "structure": {"cell": {"a": 11.541, "b": 5.387, "c": 10.31, "beta": 118.4}, "sites": [["Rb", "2a", 0, 0, 0], ["Rb", "4i", 0.1264, 0, 0.4264], ["Rb", "4i", 0.2462, 0, 0.835], ["P", "4i", 0.4129, 0, 0.3872], ["P", "4i", 0.4694, 0, 0.2129]], "relaxed_in": "r²SCAN+rVV10", "starting_structure": "a calculated one, made by putting other elements into a structure from the Materials Project or the Crystallography Open Database and relaxing it with the learned potential PET-OMat"}, "ground_state": {"method": "r²SCAN+rVV10", "program": "dft", "energy_above_hull_meV_per_atom": 0, "magnetic_order": "antiferromagnetic"}, "notes_on_the_results": {"notes": ["The gap of these bands, 0.25 eV, is well under HSE06's, 0.66, so their edges may be other states than the real ones, or have other shapes.", "The magnetic cell is twice as large as the crystal's primitive cell. That folds the bands, so the next band can be the same one, brought from another wavevector.", "The remaining notes are on the crystal's structure and ground state.", "In r²SCAN+rVV10, a gap as narrow as this crystal's is often half the real one, or less."]}, "run_times": {"this_property": ["r²SCAN+rVV10 single point with band energies, 6 runs (18 atoms, 192 k-points, spin-polarised): from 53 s (bands at 58 k-points) to 3.0 min (bands at 320 k-points) on 16 vCPUs (Intel Xeon), summing to 9.4 min.", "BoltzTraP2, band interpolation and Boltzmann transport (18 atoms, 4 bands, 573 irreducible k-points): 6 s on 4 vCPUs (AMD EPYC).", "Together these used 2.5 vCPU-hours."]}}